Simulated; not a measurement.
{"formula": "Nb5GaSn2", "space_group": "I4/mcm", "property": "dilute substitutional solute", "of": {"solute": "Ru"}, "method": {"name": "r²SCAN supercell, relaxed in a fixed cell and corrected for its strain", "program": "dft", "known_error": "In pure non-magnetic metals, plain r²SCAN missed 22 measured heats of solution by 0.13 eV on average and up to 0.5, 32 changes of volume by 0.6 Å³ and up to 3.8, with transition metals' the worst, and 18 bindings with a vacancy by 0.07 eV and up to 0.2, and all three heats at saturation were 0.3 to 0.7 eV too high; no compound was checked."}, "notes": ["One atom of Ru took the place of one of Nb or Ga or Sn in a supercell of 48 atoms that repeats every 10.7 Å, and the atoms were relaxed in the fixed cell. Each of four unlike sites was calculated.", "An element's sites are numbered in the order in which the structure lists them.", "The values leave out spin–orbit coupling."], "values": {"replaces": "Nb", "site": ["Nb", "4b", 0, 0.5, 0.25], "heat_of_solution_from_its_element_eV": 0.1, "chemical_potential_of_the_replaced_atom_for_that_heat_from_its_element_eV": -0.39, "replaces_at_saturation": "Ga", "heat_of_solution_at_saturation_eV": 0.78, "change_of_volume_Å3_per_solute_atom": -4.9}, "structure": {"cell": {"a": 10.676, "c": 5.154}, "sites": [["Nb", "4b", 0, 0.5, 0.25], ["Nb", "16k", 0.0711, 0.217, 0], ["Ga", "4a", 0, 0, 0.25], ["Sn", "8h", 0.1685, 0.6685, 0]], "relaxed_in": "r²SCAN", "starting_structure": "a measured one from the Crystallography Open Database"}, "ground_state": {"method": "r²SCAN", "program": "dft", "energy_above_hull_meV_per_atom": 0, "magnetic_order": "none"}, "notes_on_the_results": {"notes": ["Its heat of solution on Nb1 is 0.10 eV, counted from hcp Ru (space group P6_3/mmc). That is for the growth of the host that favours the solute most, with a chemical potential, counted from the element at 0 K, of −0.39 eV for Nb, in equilibrium with elemental Sn and solid Nb₃Ga₂ from the Materials Project. The heat would be 0.13 eV on Ga, 0.22 eV on Sn and 0.38 eV on Nb2, in the growth that favours each. So those differences needn't be site preferences. The Ru prefers the site of Nb1 to that of Ga by 0.43 eV where the host is grown poorest in Nb, the site of Ga to that of Nb1 by 0.07 eV where it is poorest in Ga, and the site of Sn to that of Ga by 0.01 eV where it is poorest in Sn. At saturation the heat on Ga is 0.78 eV, with chemical potentials, counted from the elements at 0 K, of −0.61 eV for Ru and −0.90 eV for Ga, in equilibrium with solid Nb₃Sn from the Materials Project, solid Ru₂NbGa from the Materials Project and solid Nb₂Ru₃Sn₂ from OQMD. That heat depends on how stable solid Nb₂Ru₃Sn₂ really is, for which only a predicted structure was used. The higher the heat at saturation, the less dissolves.", "With the Ru on Nb1, relaxing moves the nearest atoms: 2 Nb by 0.01 Å inwards; 4 Sn by 0.05 Å inwards. The Ru stays on the site, and as nearest neighbours has 2 Nb at 2.57 Å and 4 Sn at 2.80 Å. By the cell's stress and the host's bulk modulus, each atom of Ru would shrink the crystal by 4.9 Å³, or 26% of a mean atom's volume. The Ru has next to no moment.", "On Ga the Ru would change the volume by +1.5 Å³, and has 2 Ga at 2.59 Å and 8 Nb at 2.73 Å. On Sn it would change the volume by −6.3 Å³, and has 10 Nb at 2.57 to 3.00 Å. On Nb2 it would change the volume by −5.1 Å³, and has 4 Sn at 2.74 to 2.99 Å, 2 Ga at 2.75 Å and 3 Nb at 2.97 to 3.14 Å.", "No site between the atoms was calculated. Each cell was relaxed again after the Ru had been pushed 0.3 Å off its place, so that no symmetry could hold it. That gained no more than 0.02 eV. A lower form may still have been missed. Zero-point motion and the entropy of vibrations are left out."]}, "run_times": {"this_property": ["Choice of a supercell: 3 s on 16 vCPUs (AMD EPYC).", "r²SCAN single point, 11 runs: from 27 s (48 atoms, 16 k-points, spin-polarised) to 2.9 min (48 atoms, 200 k-points) on 16 vCPUs, summing to 15 min.", "r²SCAN relaxation in a fixed cell, 12 runs (48 atoms, 16 k-points): from 22 s (5 steps) to 2.5 min (6 steps) on 16 vCPUs, summing to 10 min.", "Together these used 6.8 vCPU-hours.", "Its runs, timed or not, include those on the perfect crystal, but not any shared ones behind its elements' energies and its competing phases."]}}